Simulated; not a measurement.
{"formula": "La4Cu6MnS10", "space_group": "P-1", "property": "surface energy and band edges", "of": {"face": "(0 1 -1)", "termination": "Cu, with S at 0.43 Å beneath it as cut"}, "method": {"name": "r²SCAN on a slab, with HSE06 for the band edges that are marked so", "program": "dft", "known_error": "Magnets with a gap are untested, and on ten faces of other crystals ionisation energies were on average 0.8 eV too low in r²SCAN and 0.4 eV off in HSE06, and up to 1.7 and 1.1 too low."}, "notes": ["The slab was started in the crystal's magnetic order, and no other was tried at the face.", "The moments are sizes, for each element's outermost atoms, however deep those lie. Each is within a sphere whose radius is about 0.4 of its atom's shortest bond, so a change in that bond at the face changes the value by that alone.", "The slab's atoms weren't shaken in DFT, so any distortion that orders the orbitals at the face may have been missed. In our tests with a U on six faces whose ions have a choice of orbitals, shaking lowered two surface energies, by 12 and 23%.", "The slab is bare and stoichiometric. A learned potential (PET-OMat) chose its cut and starting positions, from which r²SCAN relaxed it, with its middle held. A reconstruction may have been missed.", "The remaining notes are on the crystal's structure and ground state.", "r²SCAN can choose the wrong magnetic order, or give one to a crystal that really has none."], "caution": "The crystal's structure or ground state is in some doubt; see the notes after the results.", "values": {"surface_energy_J_per_m2": 0.53, "ionisation_energy_eV": 4.81, "electron_affinity_eV": 3.04, "ionisation_energy_hse06_eV": 5.31, "electron_affinity_hse06_eV": 2.79, "gap_at_face_eV": 1.77, "tensile_surface_stress_averaged_over_directions_N_per_m": 0.5, "outer_atoms_move_out_from_slab_middle_A": {"Cu": -0.53}, "moment_within_spheres_of_topmost_atoms_μB": {"Mn": 4.25}, "their_moment_within_spheres_in_the_crystal_μB": {"Mn": 4.34}}, "structure": {"cell": {"a": 6.604, "b": 7.301, "c": 8.822, "alpha": 83.56, "beta": 74.3, "gamma": 89.86}, "sites": [["La", "2i", 0.2234, 0.426, 0.6722], ["La", "2i", 0.4421, 0.0899, 0.2523], ["Cu", "2i", 0.057, 0.8391, 0.5492], ["Cu", "2i", 0.1671, 0.4041, 0.0734], ["Cu", "2i", 0.2764, 0.7039, 0.1543], ["Mn", "1a", 0, 0, 0], ["S", "2i", 0.0293, 0.9142, 0.283], ["S", "2i", 0.1802, 0.4069, 0.3315], ["S", "2i", 0.1804, 0.6924, 0.9187], ["S", "2i", 0.372, 0.2056, 0.9258], ["S", "2i", 0.41, 0.7707, 0.4997]], "relaxed_in": "r²SCAN", "starting_structure": "a measured one from the Crystallography Open Database", "slab": {"atoms": 126, "thickness_A": 15.6, "surface_cell": {"a": 12.07, "b": 13.21, "gamma": 78.5}}}, "ground_state": {"method": "r²SCAN", "program": "dft", "energy_above_hull_meV_per_atom": 6, "magnetic_order": "antiferromagnetic"}, "notes_on_the_results": {"notes": ["The cut breaks 7.7 Cu–S (2.36 to 2.50 Å) and 7.7 La–S (2.92 to 2.99 Å) bonds per nm², besides 7.7 La–Cu (3.33 to 3.47 Å) and 3.8 Cu–Cu (2.54 to 2.59 Å) contacts, for the two new faces together.", "The remaining notes are on the crystal's structure and ground state.", "Without a U, the gap in r²SCAN of a compound with moments on an open d shell can be several times too narrow."]}, "run_times": {"this_property": ["The learned potential PET-OMat, first guess at the structure, which DFT may not use (42 atoms): 11 s on 4 vCPUs (AMD EPYC).", "The learned potential PET-OMat, screening and relaxations of candidate slabs, 4 runs: from 2.4 min (at most 96 atoms, 1 face) to 9.6 min (at most 180 atoms, 7 faces) on 16 vCPUs (AMD EPYC), summing to 22 min.", "r²SCAN relaxation in a fixed cell, 9 runs (spin-polarised, cell with vacuum): from 50 s (84 atoms, 4 k-points, 6 steps) to 5.8 min (126 atoms, 4 k-points, 7 steps) on 16 vCPUs, summing to 27 min.", "r²SCAN single point, 16 runs (spin-polarised): from 19 s (84 atoms, 1 k-point, cell with vacuum) to 7.4 min (126 atoms, 6 k-points, cell with vacuum) on 16 vCPUs, summing to 37 min.", "r²SCAN single point with band energies, 5 runs (spin-polarised): from 17 s (42 atoms, 18 k-points, bands at 1 k-point) to 18 min (126 atoms, 6 k-points, bands at 14 k-points, cell with vacuum) on 16 vCPUs, summing to 46 min.", "HSE06 single point with band energies (42 atoms, 8 k-points, bands at 3 k-points, spin-polarised): 84 s on 32 vCPUs (AMD EPYC).", "HSE06 single point, 4 runs (84 atoms, spin-polarised, cell with vacuum): from 4.2 min (1 k-point) to 13 min (4 k-points) on 16 vCPUs, summing to 33 min.", "Together these used 45 vCPU-hours.", "These runs were for 5 cuts of its faces together."]}}